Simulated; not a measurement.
{"material": "amorphous SiO₂/largely crystalline HfO₂ with an oxide layer of 50% B and 50% Y", "family": "dipole layers between amorphous silica and largely crystalline hafnia", "design": {"dopant": "B", "codopant": "Y", "share": 50}, "added_cations_1e14_per_cm2": {"B": 3.63, "Y": 3.63}, "method": "Learned potentials made this structure. NEP89 quenched the two films, and PET-MAD relaxed them, and then, with every mass set to 25 u, melted the middle of the stack at 5000 K, held it at 3200 K for 4.5 ps, cooled it to 1400 K in 9 ps and then to 100 K, and relaxed it. r²SCAN at 500 eV (PAW, Γ point, dipole correction) then relaxed it for up to 12 steps, towards 0.12 eV/Å. Atoms tagged 0 stayed where the potentials put them, and those tagged 2 moved as one body. The undoped stacks' and crystalline oxides' values were calculated beforehand in the DFT code, with the same PAW files. A threshold shift is the vacuum step of a blank, which is the same stack with a layer of HfO₂, less this stack's.", "check_against_measurements": "This method missed its check: for six elements, differences between mean shifts were 0.32 V off, where 0.25 was allowed and predicting no change gives 0.44. That supports a large change's direction, and not its size. The other quantities are unchecked. No measured shift was compared for B. Measured with Y alone, in other stacks: −0.14 V for 0.1 nm of its oxide, and −0.22 V for 0.7 nm (Zheng et al., IEEE Transactions on Electron Devices, 2022).", "limits": "There is no silicon channel, gate metal or fixed charge, and the layer was put at the interface by hand. The potentials have no explicit long-range electrostatics. PET-MAD's energies favour large dipoles more than r²SCAN's do, so it probably exaggerates differences between layers. The slab's free faces can set its gap. The melt's height is fixed by an assumed volume for each oxide, which the added thickness mostly repeats.", "note": "This is one small glass. Its step scatters from glass to glass by 0.6 to 1.2 V, depending on the layer, so only the mean of many is a prediction. A state's shares are as the DFT code divides it among the atoms, and another division would give other shares.", "zero_of_the_shifts": "The blank only adds HfO₂ to HfO₂, which should shift nothing, yet its vacuum step lies 0.26 ± 0.05 V from that of the stack with no layer, for an unknown cause. So the zero of these shifts is unsure by about that much, and those from the blank were mostly more negative than the measured ones. This layer's mean shift is negative from the blank and positive from the stack with no layer, so the calculation doesn't show which way it moves a threshold.", "threshold_shift_of_all_cells_V": {"mean": -0.194, "standard_error": 0.08, "cells": 128, "mean_from_the_stack_with_no_layer": 0.071}, "r2SCAN": {"vacuum_step_hafnia_less_silica_eV": -1.902, "slab_gap_eV": 3.804, "highest_filled_state_shares": {"O": 0.94, "Si": 0.01, "Hf": 0.03, "Y": 0.01, "B": 0.0}, "lowest_empty_state_shares": {"O": 0.41, "Si": 0.0, "Hf": 0.59, "Y": 0.0, "B": 0.0}, "threshold_shift_V": 0.257, "largest_force_left_eV_per_angstrom": 0.439, "dopants": {"B": {"effective_coordination_number": 2.95, "oxygen_bond_angstrom": 1.367, "share_of_its_oxygens_on_Si": 0.42, "share_of_its_oxygens_on_Hf": 0.5}, "Y": {"effective_coordination_number": 4.84, "oxygen_bond_angstrom": 2.239, "share_of_its_oxygens_on_Si": 0.22, "share_of_its_oxygens_on_Hf": 0.72}}, "Si_O_Si_bridges": 40, "oxygens_on_one_Si": 16, "O_O_bonds": 0}, "structure_from_the_learned_potentials": {"cell_angstrom": [10.5, 10.5, 29.0], "elements": "O O O O O O Si Si Si O O O Si O Si Si Si Si O O O O O Si O O O Si O O Si O O O Si O O O Si O O Si O O O O O Si Si O Si O O O O O Si O O Si O Si O Si Si Si O O Si O O O O Hf Hf O Hf Hf O O Hf O O O Hf O O O O O O O Hf O Hf O O O O O Hf Hf O O O Hf Hf Hf O Hf O Hf O O O Hf O Hf O O O O O Hf O O O O O Hf O O Hf O Hf O O O Hf O O Hf Hf O O O O O O O Y B O B O O Y B Y O O B O Y", "tags": "11001100000011010001100001110101101101101100000100001011100001010101011112222112122221212122212121222122211211112112121221211112221211111111221211111111111111111111", "positions_angstrom": [[9.072, 7.736, 12.464], [2.92, 4.371, 10.116], [2.245, 6.961, 5.997], [9.739, 0.756, 5.21], [3.554, 0.192, 9.51], [4.429, 0.14, 13.309], [4.377, 3.445, 6.778], [8.325, 4.834, 6.559], [2.793, 5.748, 6.925], [3.972, 4.904, 6.146], [1.731, 2.239, 8.848], [9.006, 8.667, 5.538], [7.151, 0.063, 16.951], [6.707, 5.629, 14.163], [6.05, 4.673, 8.786], [5.505, 9.847, 12.333], [5.438, 9.182, 6.614], [8.047, 7.608, 6.335], [8.058, 1.578, 6.981], [6.948, 3.81, 9.834], [3.222, 6.927, 10.797], [2.16, 9.079, 7.747], [0.265, 2.458, 6.787], [9.608, 6.411, 8.569], [4.755, 3.789, 8.338], [7.97, 2.262, 14.958], [2.174, 4.171, 13.894], [2.228, 0.116, 10.481], [3.973, 8.956, 5.939], [9.562, 5.108, 12.406], [6.451, 1.424, 6.859], [8.515, 2.94, 11.331], [6.934, 7.81, 15.209], [10.213, 9.863, 7.417], [8.838, 6.388, 11.684], [0.476, 3.737, 10.623], [1.187, 9.284, 5.34], [5.299, 5.808, 9.653], [6.248, 5.272, 12.641], [9.506, 5.06, 7.671], [9.346, 6.254, 10.134], [1.255, 2.866, 14.019], [5.422, 9.258, 8.258], [1.712, 4.614, 7.397], [3.032, 2.526, 6.664], [6.487, 8.022, 6.208], [5.645, 2.652, 6.146], [3.646, 5.822, 9.7], [9.346, 2.083, 6.121], [3.34, 6.514, 8.238], [2.411, 8.58, 6.212], [6.914, 4.845, 7.405], [0.377, 9.282, 14.466], [8.411, 7.38, 7.944], [0.938, 9.879, 9.718], [5.738, 10.374, 10.775], [1.9, 3.068, 10.242], [0.404, 7.352, 8.341], [8.251, 6.157, 5.622], [1.647, 2.975, 7.419], [6.047, 0.08, 6.055], [3.878, 7.117, 12.266], [5.942, 1.275, 8.392], [9.896, 3.639, 11.822], [10.173, 9.781, 5.796], [5.155, 0.045, 9.249], [8.738, 3.546, 5.637], [5.01, 8.285, 12.28], [0.667, 8.96, 8.361], [4.676, 5.672, 12.53], [2.354, 9.739, 11.829], [6.431, 3.674, 12.23], [0.534, 8.798, 18.146], [2.131, 4.434, 22.257], [9.128, 4.428, 22.264], [0.379, 0.293, 21.966], [0.384, 7.018, 23.359], [7.566, 8.614, 19.638], [5.71, 9.223, 20.226], [7.382, 5.544, 21.979], [2.274, 10.084, 13.787], [7.382, 0.294, 21.973], [5.633, 5.874, 23.79], [0.363, 3.015, 21.775], [3.88, 1.765, 23.359], [8.61, 7.023, 19.168], [2.129, 0.625, 23.776], [1.765, 4.522, 16.561], [5.628, 3.062, 23.743], [0.164, 0.725, 17.179], [2.139, 8.318, 23.722], [3.898, 8.267, 21.77], [0.375, 1.766, 23.358], [4.258, 7.869, 18.061], [3.889, 7.02, 23.358], [6.898, 10.13, 13.14], [9.135, 8.315, 23.736], [2.476, 7.178, 19.771], [2.135, 5.878, 23.782], [2.122, 3.065, 23.725], [5.634, 9.68, 22.254], [0.873, 8.37, 16.189], [9.131, 0.62, 23.783], [3.884, 0.294, 21.964], [5.639, 8.316, 23.733], [9.156, 1.871, 16.406], [3.044, 5.71, 14.891], [5.634, 4.429, 22.266], [4.833, 6.901, 14.932], [3.769, 2.329, 19.584], [2.288, 4.208, 20.081], [0.619, 7.651, 19.769], [5.626, 0.62, 23.781], [9.24, 9.592, 20.088], [1.993, 1.46, 14.149], [7.378, 1.766, 23.366], [4.01, 0.448, 19.073], [9.13, 9.679, 22.256], [0.32, 2.995, 15.427], [9.137, 5.872, 23.787], [3.888, 3.016, 21.777], [3.83, 3.284, 17.862], [3.886, 5.542, 21.974], [9.218, 5.729, 17.793], [2.756, 9.382, 15.618], [5.677, 3.177, 19.862], [4.25, 5.028, 16.435], [9.122, 3.063, 23.741], [7.376, 3.013, 21.78], [2.132, 9.684, 22.25], [9.819, 6.971, 16.349], [0.38, 5.541, 21.973], [3.793, 8.98, 19.598], [1.835, 9.611, 20.154], [0.327, 0.344, 19.066], [9.072, 4.303, 20.159], [10.255, 3.64, 17.532], [7.746, 4.321, 17.89], [0.405, 3.485, 19.649], [0.475, 5.773, 18.841], [0.378, 8.265, 21.773], [7.386, 7.02, 23.365], [7.603, 3.008, 19.357], [7.388, 8.264, 21.775], [1.641, 1.838, 19.424], [4.788, 2.865, 15.636], [7.228, 6.057, 11.632], [5.831, 0.184, 16.044], [2.212, 6.903, 16.252], [2.152, 1.698, 11.112], [4.774, 8.722, 16.172], [0.712, 3.761, 16.514], [9.506, 1.874, 19.497], [6.19, 6.76, 14.784], [7.541, 1.456, 17.782], [0.063, 2.716, 12.949], [8.523, 8.944, 14.12], [4.339, 3.652, 16.609], [5.992, 1.662, 14.365], [6.97, 9.259, 17.871], [2.765, 7.19, 13.43], [7.286, 3.472, 11.101], [8.467, 10.382, 16.006], [2.893, 5.647, 18.199]]}, "structure_after_r2SCAN": {"cell_angstrom": [10.5, 10.5, 29.0], "elements": "O O O O O O Si Si Si O O O Si O Si Si Si Si O O O O O Si O O O Si O O Si O O O Si O O O Si O O Si O O O O O Si Si O Si O O O O O Si O O Si O Si O Si Si Si O O Si O O O O Hf Hf O Hf Hf O O Hf O O O Hf O O O O O O O Hf O Hf O O O O O Hf Hf O O O Hf Hf Hf O Hf O Hf O O O Hf O Hf O O O O O Hf O O O O O Hf O O Hf O Hf O O O Hf O O Hf Hf O O O O O O O Y B O B O O Y B Y O O B O Y", "tags": "11001100000011010001100001110101101101101100000100001011100001010101011112222112122221212122212121222122211211112112121221211112221211111111221211111111111111111111", "positions_angstrom": [[9.208, 7.813, 12.325], [2.983, 4.375, 10.111], [2.245, 6.961, 5.997], [9.739, 0.756, 5.21], [3.57, 0.232, 9.441], [4.635, -0.115, 13.435], [4.377, 3.445, 6.778], [8.325, 4.834, 6.559], [2.793, 5.748, 6.925], [3.972, 4.904, 6.146], [1.731, 2.239, 8.848], [9.006, 8.667, 5.538], [7.755, 0.089, 16.892], [6.984, 5.65, 14.134], [6.05, 4.673, 8.786], [5.694, 9.839, 12.289], [5.438, 9.182, 6.614], [8.047, 7.608, 6.335], [8.058, 1.578, 6.981], [6.971, 3.81, 9.833], [3.329, 6.916, 10.831], [2.16, 9.079, 7.747], [0.265, 2.458, 6.787], [9.608, 6.411, 8.569], [4.755, 3.789, 8.338], [8.37, 2.586, 14.958], [2.522, 4.206, 13.701], [2.275, 0.13, 10.437], [3.973, 8.956, 5.939], [9.677, 5.174, 12.415], [6.451, 1.424, 6.859], [8.636, 3.009, 11.307], [7.387, 7.901, 14.993], [10.213, 9.863, 7.417], [8.939, 6.421, 11.656], [0.555, 3.798, 10.591], [1.187, 9.284, 5.34], [5.333, 5.825, 9.641], [6.424, 5.279, 12.664], [9.506, 5.06, 7.671], [9.396, 6.21, 10.117], [1.552, 2.938, 13.88], [5.422, 9.258, 8.258], [1.712, 4.614, 7.397], [3.032, 2.526, 6.664], [6.487, 8.022, 6.208], [5.645, 2.652, 6.146], [3.682, 5.828, 9.694], [9.346, 2.083, 6.121], [3.34, 6.514, 8.238], [2.411, 8.58, 6.212], [6.914, 4.845, 7.405], [0.681, 9.179, 14.381], [8.411, 7.38, 7.944], [0.956, 9.885, 9.723], [5.75, 10.451, 10.76], [1.955, 3.08, 10.225], [0.404, 7.352, 8.341], [8.251, 6.157, 5.622], [1.647, 2.975, 7.419], [6.047, 0.08, 6.055], [4.096, 7.174, 12.227], [5.942, 1.275, 8.392], [10.015, 3.712, 11.819], [10.173, 9.781, 5.796], [5.167, 0.058, 9.233], [8.738, 3.546, 5.637], [5.299, 8.257, 12.108], [0.667, 8.96, 8.361], [4.837, 5.696, 12.611], [2.513, 9.747, 11.761], [6.572, 3.686, 12.245], [1.174, 8.833, 18.0], [2.922, 4.408, 22.152], [9.92, 4.402, 22.158], [1.171, 0.267, 21.861], [1.176, 6.992, 23.254], [8.347, 8.62, 19.514], [6.49, 9.233, 20.095], [8.174, 5.518, 21.874], [2.501, 10.086, 13.718], [8.174, 0.268, 21.868], [6.425, 5.848, 23.685], [1.155, 2.989, 21.67], [4.672, 1.739, 23.253], [9.3, 6.962, 19.158], [2.921, 0.599, 23.671], [2.496, 4.438, 16.377], [6.419, 3.036, 23.638], [0.526, 0.874, 17.107], [2.931, 8.292, 23.617], [4.69, 8.241, 21.665], [1.167, 1.74, 23.253], [4.939, 8.181, 17.787], [4.681, 6.994, 23.253], [7.116, 10.241, 13.003], [9.926, 8.289, 23.631], [3.284, 7.24, 19.576], [2.927, 5.852, 23.677], [2.914, 3.039, 23.62], [6.426, 9.654, 22.149], [1.328, 8.262, 16.072], [9.922, 0.594, 23.678], [4.675, 0.268, 21.859], [6.431, 8.29, 23.628], [9.561, 2.185, 16.403], [3.526, 5.692, 14.748], [6.425, 4.403, 22.161], [5.225, 7.075, 14.82], [4.521, 2.45, 19.478], [3.066, 4.186, 19.983], [1.417, 7.72, 19.644], [6.417, 0.594, 23.676], [10.037, 9.558, 19.996], [2.194, 1.479, 13.991], [8.17, 1.74, 23.26], [4.792, 0.58, 19.03], [9.922, 9.653, 22.151], [0.744, 3.157, 15.345], [9.929, 5.846, 23.682], [4.68, 2.99, 21.672], [4.621, 3.435, 17.767], [4.678, 5.516, 21.868], [9.937, 5.611, 17.866], [2.992, 9.467, 15.588], [6.434, 3.306, 19.837], [4.878, 5.082, 16.193], [9.913, 3.037, 23.636], [8.168, 2.987, 21.675], [2.924, 9.658, 22.145], [10.4, 6.778, 16.379], [1.172, 5.515, 21.868], [4.572, 9.085, 19.433], [2.586, 9.628, 20.013], [0.987, 0.373, 18.891], [9.818, 4.311, 20.016], [11.082, 3.657, 17.552], [8.628, 3.982, 17.705], [1.189, 3.443, 19.579], [1.259, 5.82, 18.785], [1.17, 8.239, 21.668], [8.178, 6.994, 23.26], [8.348, 2.907, 19.382], [8.18, 8.238, 21.67], [2.371, 1.84, 19.195], [5.222, 2.861, 15.461], [7.335, 6.071, 11.606], [6.356, 0.261, 16.107], [2.747, 6.875, 16.172], [2.201, 1.708, 11.089], [5.09, 8.988, 15.83], [1.374, 3.772, 16.418], [10.217, 1.845, 19.553], [6.57, 6.869, 14.681], [8.115, 1.403, 17.849], [0.248, 2.819, 12.93], [8.87, 9.108, 13.956], [4.951, 3.716, 16.439], [6.564, 1.712, 14.332], [7.903, 9.233, 17.72], [3.061, 7.343, 13.449], [7.386, 3.504, 11.081], [8.89, 10.681, 15.723], [3.562, 5.689, 18.027]]}, "run_times": ["melt and quench of 2 cells with the learned potential PET-MAD, 64 runs (164 atoms): 2,114 to 5,485 s each on 4 vCPUs (AMD EPYC, Intel Xeon).", "r²SCAN relaxation, 128 runs (164 atoms): 118 to 1,173 s each on 16 vCPUs (AMD EPYC, Intel Xeon).", "HSE06 single point, 4 runs (164 atoms): 602 to 1,145 s each on 16 vCPUs (Intel Xeon)."]}